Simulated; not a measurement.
{"property": "core-level binding energies and their shifts (XPS)", "surface": "bare Al(111)", "species": "What this step leaves on the surface.", "step": "Dissociative adsorption, on bare Al(111): MoO₂Cl₂ dissociates at its bond to Cl", "equation": "MoO₂Cl₂ → MoO₂Cl* + Cl*", "notation": "A star marks what is bound to the surface.", "molecules": ["MoO₂Cl₂, dichlorodioxomolybdenum"], "structure_from": "r²SCAN+rVV10 in our DFT code relaxed it, after a search with a learned potential. In that functional the step's energy is -2.32 eV, where a negative one is downhill. That doesn't show that the step occurs, and the product may have lower forms.", "series": ["Core levels after a step on several surfaces: MoO₂Cl₂ dissociates at its bond to Cl, changing the surface", "Core levels after a step on bare Al(111): a precursor of Mo dissociates at its bond to Cl, changing the rest of the precursor", "Core levels after a step on bare Al(111): MoO₂Cl₂ dissociates at its bond to L, changing which ligand L reacts", "Core levels after a step on bare Al(111): MoO₂Cl₂ loses one Cl after another, the first as it arrives from the gas, changing the number of ligands already lost"], "slab": "The slab was cut from the bulk crystal, with 4 atomic layers. The lowest 2 are held at the bulk's places. Here its cell has 64 Al, Mo, 2 O and 2 Cl in all, on 1.10 nm², which makes 0.91 of the added species per nm².", "definition": "A binding energy is the energy that takes one electron out of that atom's core shell, with the other electrons relaxed and the nuclei held, as in the main line of an X-ray photoelectron spectrum (XPS). It counts from the Fermi level. For a shift from a gas, the clean face's work function is added. A shift is this line less the other, so that a positive one is a higher binding energy. Its initial-state part is the change in the depth of the shell's Kohn–Sham level without a hole, and its final-state part is the rest, which is negative where the hole is better screened. Satellites, multiplets and vibrations are left out.", "method": "Plane-wave PAW DFT in VASP 6.6.1, in r²SCAN, RPBE and PBEsol, all on that one structure, with a cutoff of 450 eV, real-space projectors, Gaussian smearing of 0.15 eV, a Γ-centred 3×3 mesh, and the Coulomb kernel cut off across the vacuum. The PAW files are Al_GW, Mo_sv, O and Cl_GW. Each energy is the difference of two self-consistent total energies, with and without the hole (ΔSCF). The hole is spherical and has no spin, and the rest of the core is frozen. The runs are spin-polarised, with a free moment. The electron goes to the Fermi level. Our own classical correction, for a charge and its mirror image with the calculated dipole, takes out the repulsion of the hole's periodic images. Charges are Bader's, from critic2, and count the hole's own. They're only a rough guide to a shift, since a hole makes its atom's basin swell, and the border between two atoms of one element moves easily. So a species' gain of Bader electrons overstates what the hole draws from the slab, most of all where its atom is bonded to the surface. A bond here is a distance within about 0.4 Å of the sum of two covalent radii.", "scale": "The calculation gives only differences, so each functional is made to match one measured line of each element, which no shift depends on: Mo 3d5/2 at 227.9 eV from the Fermi level in molybdenum (as given by the X-Ray Data Booklet); Cl 2p3/2 at 207.39 eV in HCl gas (as given by Beach, 1985); O 1s at 539.9 eV in H2O gas (as given by Ozaki et al., 2016); Al 2p3/2 at 72.7 eV from the Fermi level in aluminium (as given by Preobrajenski et al., 2021).", "known_errors": "Our lab check was on faces of metals, clean and with atoms or small molecules. r²SCAN missed 19 measured shifts of the substrate's own top atoms by 0.07 eV on average, or 20% of their mean size (RPBE by 0.06 eV and PBEsol by 0.06 eV), and by 0.1 at most, and had the right sign in 15 of the 15 of 0.2 eV or more. It missed 34 binding energies by 0.20 eV on average, or 0.05% (RPBE by 0.26 eV and PBEsol by 0.27 eV), and by 0.7 at most. In a change of those from one species or surface to another it missed by 0.29 eV, or 23% of the changes' mean size. That met our own marks. It had no case like this one, with such a species on this sort of substrate, so these values' errors may be larger. A transition metal's own line in a compound is less sure: r²SCAN missed 6 measured shifts of Ti, Cr, Fe and Co between gases by 0.45 eV on average, or 18% (HSE06 by 0.30 eV). The scale of Mo is set in a metallic crystal, and carries over to other materials less well. On such scales r²SCAN's binding energies of gases were off from measurements by -0.1 to +0.1 eV for Sn, -1.2 to -0.3 eV for Ti, -1.1 to -0.3 eV for Cr, +0.3 to +0.4 eV for Fe and +0.2 to +0.9 eV for Co (at most 0.3%), and no other element was tested. A distance between such a line and another element's has that error too, and shifts between like compounds should be surer. On the molecules by which we chose the PAW files, r²SCAN's shifts differed on average from those of all-electron PySCF, whose whole core relaxes, by 0.17 eV for Mo (3%; 4 molecules; 0.04 eV in the final-state part alone), 0.09 eV for Cl (3%; 7 molecules; 0.03 eV in the final-state part alone), 0.03 eV for O (2%; 8 molecules; 0.05 eV in the final-state part alone) and 0.15 eV for Al (6%; 6 molecules; 0.09 eV in the final-state part alone). In tests on Al, Cu or Ru, a line moved by 0.02 eV on average and 0.07 at most with the holes twice as far apart, at the same coverage (6 holes, in PBEsol); by 0.01 eV on average and 0.02 at most with a finer k-mesh (6 holes, in PBEsol); by 0.04 eV on average and 0.14 at most with a cutoff of 600 eV and exact projectors (6 holes, in r²SCAN). At the top of a tall species the holes' distance moved one by 0.11 eV. No thicker slab of a metal was tested. No shift of a surface species from a free molecule was checked against measurements, and such a one also has the error of the face's vacuum level. The lines are for this coverage, and include the field of the species in the other cells. In three PBEsol tests outside metals, a quarter of the coverage moved a line by 0.14 to 0.37 eV, or 14 to 27% of the species' change to the vacuum level. A line also depends on its structure: bonds 0.02 Å shorter moved one molecule's Hf 4f by 0.22 eV.", "doubts_on_the_structure": ["The single point of the path's end has a force of 0.44 eV/Å, where the run that made its structure had 0.03. That run had no spin, and the single point has moments."], "substrate": {"about": "Its own lines are of a hole in a supercell of 64 atoms of the bulk crystal, at the slab's calculated lattice. The scales' crystals have lattices of their own, so even a pure metal's line can differ a little from the one that sets its scale.", "binding_energy_eV": {"Al 2p3/2": {"r²SCAN": 72.65, "RPBE": 72.64, "PBEsol": 72.64}}, "clean_face's_work_function_eV": {"r²SCAN": 4.07, "RPBE": 3.97, "PBEsol": 4.1}, "work_function_with_the_species_in_r²SCAN_eV": 5.05}, "lines": [{"line": "Mo 3d5/2", "atom": "Mo1", "which_is": "Mo in ClMoO2, bonded to 2 O and Cl, and to Al of the surface", "atoms_like_it_with_itself": 1, "bond_lengths_ang": {"O": [1.83, 1.83], "Cl": [2.31], "surface Al": [2.53]}, "height_over_the_clean_face's_outermost_heavy_atom_ang": 2.1, "binding_energy_eV": {"r²SCAN": 228.84, "RPBE": 228.75, "PBEsol": 228.73}, "shifts": [{"from": "free MoO2Cl2's Mo bonded to 2 O and 2 Cl", "eV": {"r²SCAN": -6.71, "RPBE": -6.44, "PBEsol": -6.31}, "initial-state_part_in_r²SCAN_eV": -2.56, "final-state_part_in_r²SCAN_eV": -4.15}], "in_r²SCAN": {"bader_charge_without_and_with_the_hole_e": [0.77, 0.46], "species'_gain_of_bader_electrons_with_the_hole": 1.09, "correction_for_the_hole's_images_already_included_eV": 0.0}}, {"line": "Cl 2p3/2", "atom": "Cl2", "which_is": "Cl, bonded to Al of the surface", "atoms_like_it_with_itself": 1, "bond_lengths_ang": {"surface Al": [2.21]}, "height_over_the_clean_face's_outermost_heavy_atom_ang": 2.5, "binding_energy_eV": {"r²SCAN": 198.17, "RPBE": 198.21, "PBEsol": 198.27}, "shifts": [{"from": "free MoO2Cl2's Cl bonded to Mo", "eV": {"r²SCAN": -4.3, "RPBE": -4.25, "PBEsol": -4.2}, "initial-state_part_in_r²SCAN_eV": -1.99, "final-state_part_in_r²SCAN_eV": -2.31}], "in_r²SCAN": {"bader_charge_without_and_with_the_hole_e": [-0.81, -0.1], "species'_gain_of_bader_electrons_with_the_hole": 0.49, "correction_for_the_hole's_images_already_included_eV": -0.02}}, {"line": "O 1s", "atom": "O3", "which_is": "O in ClMoO2, bonded to Mo, and to Al of the surface", "atoms_like_it_with_itself": 2, "bond_lengths_ang": {"Mo": [1.83], "surface Al": [1.82]}, "height_over_the_clean_face's_outermost_heavy_atom_ang": 2.0, "binding_energy_eV": {"r²SCAN": 529.73, "RPBE": 529.78, "PBEsol": 529.98}, "shifts": [{"from": "free MoO2Cl2's O bonded to Mo", "eV": {"r²SCAN": -4.59, "RPBE": -4.5, "PBEsol": -4.38}, "initial-state_part_in_r²SCAN_eV": -1.75, "final-state_part_in_r²SCAN_eV": -2.84}], "in_r²SCAN": {"bader_charge_without_and_with_the_hole_e": [-1.23, -0.81], "species'_gain_of_bader_electrons_with_the_hole": 0.82, "correction_for_the_hole's_images_already_included_eV": 0.0}}, {"line": "Cl 2p3/2", "atom": "Cl4", "which_is": "Cl in ClMoO2, bonded to Mo", "atoms_like_it_with_itself": 1, "bond_lengths_ang": {"Mo": [2.31]}, "height_over_the_clean_face's_outermost_heavy_atom_ang": 3.5, "binding_energy_eV": {"r²SCAN": 198.05, "RPBE": 198.12, "PBEsol": 198.17}, "shifts": [{"from": "free MoO2Cl2's Cl bonded to Mo", "eV": {"r²SCAN": -4.42, "RPBE": -4.34, "PBEsol": -4.3}, "initial-state_part_in_r²SCAN_eV": -1.97, "final-state_part_in_r²SCAN_eV": -2.45}], "in_r²SCAN": {"bader_charge_without_and_with_the_hole_e": [-0.56, 0.01], "species'_gain_of_bader_electrons_with_the_hole": 0.7, "correction_for_the_hole's_images_already_included_eV": -0.06}}, {"line": "Al 2p3/2", "atom": "Al5", "which_is": "surface Al bonded to 9 Al, and to Mo of the species", "atoms_like_it_with_itself": 1, "bond_lengths_ang": {"Al": "2.78 to 3.00", "species Mo": [2.53]}, "height_over_the_clean_face's_outermost_heavy_atom_ang": -0.1, "binding_energy_eV": {"r²SCAN": 72.32, "RPBE": 72.37, "PBEsol": 72.39}, "shifts": [{"from": "the substrate's own line", "eV": {"r²SCAN": -0.33, "RPBE": -0.27, "PBEsol": -0.25}, "initial-state_part_in_r²SCAN_eV": -0.41, "final-state_part_in_r²SCAN_eV": 0.08}], "in_r²SCAN": {"bader_charge_without_and_with_the_hole_e": [0.49, -1.25], "correction_for_the_hole's_images_already_included_eV": 0.0}}, {"line": "Al 2p3/2", "atom": "Al6", "which_is": "surface Al bonded to 6 Al, and to Cl of the species", "atoms_like_it_with_itself": 1, "bond_lengths_ang": {"Al": [2.8, 2.84, 2.84, 2.86, 2.89, 2.93], "species Cl": [2.21]}, "height_over_the_clean_face's_outermost_heavy_atom_ang": 0.3, "binding_energy_eV": {"r²SCAN": 73.07, "RPBE": 73.09, "PBEsol": 73.08}, "shifts": [{"from": "the substrate's own line", "eV": {"r²SCAN": 0.42, "RPBE": 0.44, "PBEsol": 0.44}, "initial-state_part_in_r²SCAN_eV": 0.36, "final-state_part_in_r²SCAN_eV": 0.06}], "in_r²SCAN": {"bader_charge_without_and_with_the_hole_e": [0.77, -0.41], "correction_for_the_hole's_images_already_included_eV": 0.0}}, {"line": "Al 2p3/2", "atom": "Al7", "which_is": "surface Al bonded to 8 Al, and to O of the species", "atoms_like_it_with_itself": 1, "bond_lengths_ang": {"Al": "2.77 to 3.02", "species O": [1.81]}, "height_over_the_clean_face's_outermost_heavy_atom_ang": 0.2, "binding_energy_eV": {"r²SCAN": 72.89, "RPBE": 72.9, "PBEsol": 72.88}, "shifts": [{"from": "the substrate's own line", "eV": {"r²SCAN": 0.24, "RPBE": 0.26, "PBEsol": 0.24}, "initial-state_part_in_r²SCAN_eV": 0.05, "final-state_part_in_r²SCAN_eV": 0.19}], "in_r²SCAN": {"bader_charge_without_and_with_the_hole_e": [0.97, -0.24], "correction_for_the_hole's_images_already_included_eV": 0.0}}, {"line": "Al 2p3/2", "atom": "Al8", "which_is": "surface Al bonded to 9 Al, and to O of the species", "atoms_like_it_with_itself": 1, "bond_lengths_ang": {"Al": "2.75 to 3.02", "species O": [1.82]}, "height_over_the_clean_face's_outermost_heavy_atom_ang": 0.2, "binding_energy_eV": {"r²SCAN": 72.84, "RPBE": 72.86, "PBEsol": 72.85}, "shifts": [{"from": "the substrate's own line", "eV": {"r²SCAN": 0.19, "RPBE": 0.22, "PBEsol": 0.2}, "initial-state_part_in_r²SCAN_eV": 0.01, "final-state_part_in_r²SCAN_eV": 0.18}], "in_r²SCAN": {"bader_charge_without_and_with_the_hole_e": [0.87, -0.4], "correction_for_the_hole's_images_already_included_eV": 0.0}}], "agreement_of_the_functionals": {"shifts_whose_sign_they_agree_on": 8, "shifts_whose_sign_they_disagree_on": 0, "their_mean_span": "0.12 eV, or 5% of the shifts' mean size"}, "clean_face's_top_atoms'_binding_energies_in_r²SCAN_eV": ["Al bonded to 9 Al, 0.0 Å deep: 72.58", "Al bonded to 12 Al, 2.3 Å deep: 72.63"], "structure": {"about": "In Å, with z along the outward normal. The atoms with lines are numbered, and the rest of the species and the slab's nearest atoms follow.", "cell_ang": [[11.281, 0.0, 0.0], [-5.641, 9.77, 0.0], [0.0, 0.0, 21.0]], "atoms": ["Mo1 0.00 0.00 0.00", "Cl2 -2.68 1.54 0.43", "O3 0.33 1.79 -0.10", "Cl4 -1.17 -1.43 1.37", "Al5 -1.13 -0.73 -2.15", "Al6 -2.58 1.71 -1.77", "Al7 1.78 -0.78 -1.86", "Al8 0.34 1.87 -1.92", "O 1.67 -0.75 -0.05", "Al 1.74 4.23 -2.15", "Al -1.15 4.20 -2.15", "Al 3.12 -3.18 -2.15", "Al -2.52 0.12 -4.40", "Al 0.32 0.11 -4.37", "Al 4.56 -0.73 -2.15", "Al -1.12 -2.35 -4.43", "Al -2.53 -3.16 -2.13", "Al -5.36 1.71 -2.16", "Al -3.96 -0.74 -2.16", "Al -3.95 4.17 -2.14", "Al 0.27 -3.20 -2.14", "Al 3.16 1.74 -2.18", "Al -1.13 2.49 -4.35", "Al 1.68 2.53 -4.41", "Al 1.69 -2.33 -4.40", "Al 3.09 0.08 -4.41", "Al -3.91 2.52 -4.41"]}, "run_times": ["the ground state of a slab in VASP, in PBEsol and then RPBE and then r²SCAN (69 atoms): 963 s on 16 vCPUs (AMD EPYC).", "a core hole of a slab in VASP, in PBEsol and then RPBE and then r²SCAN, 8 runs (69 atoms): 1,017 to 1,375 s each on 16 vCPUs (AMD EPYC, Intel Xeon)."]}